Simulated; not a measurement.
{"formula": "Cd3ZnSe4", "space_group": "P-43m", "property": "lattice thermal conductivity", "of": {"temperature_K": 300}, "method": {"name": "the phonons' Boltzmann equation with three-phonon, four-phonon and isotope scattering, and wave-like tunnelling between branches, on forces from r²SCAN+rVV10", "program": "The DFT code, phono3py 4.13 and FourPhonon 1.3, with our own scripts for the force constants", "known_error": "In our test of r²SCAN near 300 K on 44 crystals that are bonded in three dimensions, it lay typically 13% above single crystals' measured values and 50% above polycrystals', and one in ten was off by a factor of 2."}, "notes": ["Cd and Zn are ordered here on sites with like surroundings, over which a real sample may mix them at random. The conductivity is the ordered model's. Scattering by disorder is left out, so the disordered alloy's may be several times lower, above all where it mixes unlike masses.", "The conductivity is a mean over directions, for the perfect lattice as it is at 0 K, whether or not that survives to this temperature.", "The force constants were fitted to the forces in 78 randomly displaced supercells, with Born charges found by perturbation theory with r²SCAN.", "The strongest bonds set the cubic forces' share, which says little of a loosely held atom.", "The carriers' medians are weighted by the heat that each mode carries, and that of the free path needn't be the product of the other two. These medians follow whichever modes still carry the heat, so more scattering can raise them.", "Branches are counted from the lowest at each wavevector.", "The phonons' mesh has 1,331 wavevectors, and a listed mode's share of the heat is that of all its equivalent wavevectors together. The modes nearest Γ also stand for the longer waves that the mesh misses, so their shares, and those of the lowest frequencies, depend on the mesh. The four-phonon rates are sampled at random, so the lifetime and share of a mode that is scattered mostly that way can be far off.", "Tunnelling between branches is in the conductivity, and is left out of the shares of the heat and of the medians.", "The grains' walls are taken to scatter every phonon.", "Wavevectors q are in the reciprocal axes of the conventional cell.", "The remaining notes are on the crystal's structure and ground state.", "The gap in r²SCAN+rVV10 is typically 20 to 30% too narrow, by our tests."], "caution": "Some of these results are doubtful; see the notes after them.", "structure": {"cell": {"a": 5.984}, "sites": [["Cd", "3c", 0, 0.5, 0.5], ["Zn", "1a", 0, 0, 0], ["Se", "4e", 0.2376, 0.2376, 0.2376]], "relaxed_in": "r²SCAN+rVV10", "starting_structure": "a calculated one from the Materials Project"}, "values": {"conductivity_W_per_m_K": 5.0, "isotopically_pure_conductivity_W_per_m_K": 5.0, "conductivity_in_100_nm_grains_W_per_m_K": 2.5, "frequency_below_which_heat_is_carried_in_100_nm_grains_cm-1": {"50%": 37, "90%": 91}, "percent_of_heat_by_the_lowest_three_branches_in_100_nm_grains": 63, "lattice_thermal_diffusivity_mm2_per_s": 3.3, "isochoric_heat_capacity_MJ_per_m3_K": 1.49, "heat_carriers": {"median_free_path_nm": 99, "median_speed_km_per_s": 1.8, "median_lifetime_ps": 61, "percent_of_heat_capacity_that_carries_half_the_heat": 0.9}, "frequency_below_which_heat_is_carried_cm-1": {"50%": 27, "90%": 64}, "percent_of_heat_by_frequency_cm-1": {"0 to 10": 12, "10 to 20": 18, "20 to 30": 25, "30 to 40": 20, "40 to 50": 9, "50 to 60": 5, "60 to 70": 2, "70 to 80": 2, "80 to 90": 2, "90 to 100": 1, "over 100": 4}, "percent_of_heat_by_branch": {"1": 29, "2": 29, "3": 21, "4": 1, "5": 1, "6": 4, "7 to 24": 15}, "modes_that_carry_the_most_heat": [{"branch": 3, "at": "q = (1/11, 1/11, 0)", "equivalent_wavevectors": 12, "frequency_cm-1": 27, "speed_km_per_s": 3.7, "lifetime_ps": 110, "percent_of_heat": 8.5}, {"branch": 3, "at": "q = (1/11, 0, 0)", "equivalent_wavevectors": 6, "frequency_cm-1": 18, "speed_km_per_s": 3.5, "lifetime_ps": 140, "percent_of_heat": 5.7}, {"branch": 2, "at": "q = (1/11, 0, 0)", "equivalent_wavevectors": 6, "frequency_cm-1": 10, "speed_km_per_s": 1.9, "lifetime_ps": 390, "percent_of_heat": 4.8}, {"branch": 1, "at": "q = (1/11, 0, 0)", "equivalent_wavevectors": 6, "frequency_cm-1": 10, "speed_km_per_s": 1.9, "lifetime_ps": 390, "percent_of_heat": 4.8}, {"branch": 1, "at": "q = (2/11, 1/11, 0)", "equivalent_wavevectors": 24, "frequency_cm-1": 17, "speed_km_per_s": 1.9, "lifetime_ps": 100, "percent_of_heat": 3.2}, {"branch": 2, "at": "q = (1/11, 1/11, 0)", "equivalent_wavevectors": 12, "frequency_cm-1": 17, "speed_km_per_s": 2.1, "lifetime_ps": 100, "percent_of_heat": 2.7}, {"branch": 2, "at": "q = (2/11, 1/11, 0)", "equivalent_wavevectors": 24, "frequency_cm-1": 24, "speed_km_per_s": 1.9, "lifetime_ps": 81, "percent_of_heat": 2.6}, {"branch": 2, "at": "q = (3/11, 2/11, 1/11)", "equivalent_wavevectors": 48, "frequency_cm-1": 32, "speed_km_per_s": 1.7, "lifetime_ps": 48, "percent_of_heat": 2.3}], "heat_capacity_weighted_anharmonic_linewidth_percent_of_frequency": 2.5, "cubic_forces_at_classical_thermal_displacements_percent_of_harmonic": 23, "four_phonon_percent_of_heat_carrying_phonons_scattering": 28, "tunnelling_percent_of_conductivity": 3}, "ground_state": {"method": "r²SCAN+rVV10", "program": "dft", "energy_above_hull_meV_per_atom": 9, "magnetic_order": "none"}, "notes_on_the_results": {"notes": ["The conductivity would be 47% higher without four-phonon scattering, and unchanged in the relaxation-time approximation.", "Our own correction for the longest sound waves, which phono3py's mesh samples poorly, gives 12% of the conductivity.", "Tunnelling isn't calculated again for the mean values without four-phonon scattering, with one isotope of each element and in grains, but is held at 0.13 W/(m K).", "By the fitted force constants, the lowest optical mode at Γ is 40 cm⁻¹, with 70% of its kinetic energy on Cd and 30% on Se; and the lowest mode of the waves that double the cell, at R, is 32 cm⁻¹, with 64% of its kinetic energy on Cd and 36% on Se. Under 40 cm⁻¹ the fit can be off by tens of cm⁻¹, and can hide a weak instability.", "A separate calculation of its harmonic spectrum, by frozen waves, found no imaginary mode at its own wavevectors."]}, "run_times": {"this_property": ["Drawing of randomly displaced supercells: 1 s on 4 vCPUs (Intel Xeon).", "r²SCAN+rVV10 single point, 48 runs: from 10 s (24 atoms, 2×2×2 k-mesh) to 64 s (40 atoms, 2×2×2 k-mesh) on 4 vCPUs, summing to 23 min.", "r²SCAN+rVV10 single point, 33 runs: from 8 s (32 atoms, 2×2×2 k-mesh) to 32 s (40 atoms, 18 k-points) on 16 vCPUs, summing to 7.4 min.", "r²SCAN+rVV10 single point (40 atoms, 9 k-points): 3 s on one H100 GPU.", "r²SCAN DFPT permittivity and Born charges with their ground state (8 atoms, 108 k-points, 500-point k-mesh for the density and further k-points of its own for the field's response): 2.0 min on 4 vCPUs (Intel Xeon Platinum 8488C).", "phono3py and FourPhonon, phonon Boltzmann transport with three-phonon scattering and randomly sampled four-phonon processes, after a fit of force constants to given forces (8 atoms, 1,331 three-phonon q-points): 93 s on 16 vCPUs (AMD EPYC).", "Together these used 4.1 vCPU-hours and 3 s of an H100."]}}